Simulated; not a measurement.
{"formula": "Ni5Zn2Si", "space_group": "I4/mmm", "property": "optical response and colour of a metal", "method": {"name": "r²SCAN", "program": "dft", "known_error": "In our tests on 21 metals, its reflectance near 633 nm missed the measured one by 4 percentage points in the median, but by 19 to 28 in copper, TiN and AuAl₂, and in an earlier test by 38 in VN."}, "notes": ["The spectrum is that of independent particles, without local fields or spin–orbit coupling. The free electrons' damping isn't calculated, but taken as 0.1 eV. The transitions between bands are smeared by 0.1 eV, and their lifetimes, which would smooth peaks and dips, are left out.", "A reflectance is a flat surface's at normal incidence, and the colour is that of its mirror reflection in daylight. They and ε are means over polarisations. The film is free-standing and has that mean ε, and the sunlight is AM1.5G. The sphere is far smaller than the wavelength, and a value for a range is a mean over photon energy.", "The lowest plasmon is taken as the first energy at which ε₁ rises through zero with an ε₂ under 2, or under 5 if that zero is sharp. The strongest peak of energy loss can lie far higher. Over 8 eV ε₁ often grazes zero, so the plasmon can be many eV wide, and another zero could have counted. Its energy hasn't been tested against measurement."], "structure": {"cell": {"a": 3.671, "c": 13.079}, "sites": [["Ni", "2a", 0, 0, 0], ["Ni", "8g", 0, 0.5, 0.1183], ["Zn", "4e", 0, 0, 0.2473], ["Si", "2b", 0, 0, 0.5]], "relaxed_in": "r²SCAN", "starting_structure": "a calculated one from the Alexandria database"}, "values": {"unscreened_plasma_energy_of_free_electrons_eV": 4.78, "least_unscreened_plasma_energy_over_polarisations_eV": 4.23, "polarisation_of_plasmon_and_onset": "along c", "lowest_plasmon_eV": 16.48, "interband_onset_eV": null, "reflectance_percent": {"450 nm": 48, "550 nm": 59, "633 nm": 63, "650 nm": 64}, "permittivity_at_633_nm": {"ε1": -8.9, "ε2": 17}, "interband_ε2": {"0.5 eV": 43, "0.75 eV": 38, "1 eV": 37, "1.25 eV": 41, "1.5 eV": 32, "2 eV": 16, "3 eV": 8.8, "5 eV": 11}, "plasmonic_quality_−ε1/ε2_at_633_nm": 0.53, "colour_CIELAB": {"L*": 81, "a*": 0, "b*": 10, "C*": 10}, "sunlight_absorbed_by_an_opaque_piece_percent": 38, "daylight_through_a_10_nm_film_percent": 30, "width_of_hyperbolic_range_eV": 0.0, "absorption_of_a_small_sphere_in_water_um2_per_um3": {"400 to 700 nm": 21, "700 to 1350 nm": 4.1}, "mean_interband_ε2_from_800_to_2500_nm": 38}, "ground_state": {"method": "r²SCAN", "program": "dft", "energy_above_hull_meV_per_atom": 39, "magnetic_order": "none"}, "notes_on_the_results": {"notes": ["The free electrons' plasma energy is 4.78 eV (4.2 across c and 5.7 along c). The plasmon is given for light polarised along c, where the crystal conducts best. That polarisation's ε₁ first rises through zero at 3.60 eV, but with an ε₂ of 6.0 that is too damped to count as a plasmon. The lowest zero that is sharp, or has little loss, is the plasmon at 16.48 eV.", "Up to 8 eV, the mean ε₂ of the transitions between bands has a local peak of 11 at 5.0 eV. For light polarised along c, the ε₂ of the transitions between bands is already over 1 at 0.3 eV, the lowest energy that is looked at, so no onset is given. A clear window, in which it stays under 1 just above the plasmon, is looked for only where the plasmon lies under 5 eV.", "At 633 nm, by axis, ε is −5.6 + 17i across c and −16 + 17i along c. Depending on the polarisation, it reflects 58% across c and 72% along c, a contrast of 14 points.", "Between 0.5 and 5 eV, a small sphere of it in water absorbs with its most prominent peak at 3.50 eV, where its cross-section for each volume is 39 μm² per μm³ and ε is −0.63 + 6.0i for the polarisation that absorbs most. The sphere's plasmon needs ε₁ near −3.5 and a small ε₂.", "From 2.92 eV to 3.60 eV, ε₁ is negative for one polarisation and positive for another, and that is the widest of several such stretches. But to count as hyperbolic it has to be larger in size than ε₂ in both, and no such range is 0.05 eV wide. Within that stretch it comes nearest at 3.32 eV, where ε is 1.4 + 9.1i across c and −1.9 + 6.3i along c."]}, "run_times": {"this_property": ["r²SCAN single point with independent-particle optics (8 atoms, 800 k-points, 55 empty bands): 15 min on 4 vCPUs (AMD EPYC)."]}}